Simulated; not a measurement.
{"formula": "CaTiF5", "space_group": "C2/c", "property": "vacancy", "of": {"defect": "Ca vacancy", "charge": 0}, "method": {"name": "r²SCAN+U (U = 1.4 eV on Ti) supercell, relaxed in a fixed cell", "program": "dft", "known_error": ""}, "notes": ["It is in a ferromagnetic supercell of 70 atoms that repeats every 10.1 Å.", "In the compound the chemical potential of Ca is at most its element's, and wherever it is lower, the vacancy costs less by as much.", "Only the neutral defect was calculated, though in a crystal with a gap a charged one may cost less.", "The remaining notes are on the crystal's structure and ground state.", "In our tests on five chlorides and bromides, the gap in r²SCAN with a U was up to 1.5 eV too narrow. We have tested no fluoride, whose gap may be several eV too narrow.", "r²SCAN+U can choose the wrong magnetic order, or give one to a crystal that really has none.", "A U can give moments to a compound with one d electron that really has none, as it does the metal SrVO₃, and VO₂, whose ions really pair."], "caution": "Some of these results are doubtful; see the notes after them.", "structure": {"cell": {"a": 9.088, "b": 6.613, "c": 7.679, "beta": 114.88}, "sites": [["Ca", "4e", 0, 0.4579, 0.25], ["Ti", "4a", 0, 0, 0], ["F", "4e", 0, 0.0966, 0.25], ["F", "8f", 0.0115, 0.3013, 0.9688], ["F", "8f", 0.2295, 0.021, 0.6191]], "relaxed_in": "r²SCAN+U (U = 1.4 eV on Ti)", "starting_structure": "a measured one from the Crystallography Open Database"}, "values": {"formation_energy_with_its_atom_put_in_its_element_eV": 7.15, "element_as": "fcc Ca (space group Fm-3m)", "change_of_net_moment_muB": -2.0}, "ground_state": {"method": "r²SCAN+U", "program": "dft", "energy_above_hull_meV_per_atom": 0, "magnetic_order": "ferromagnetic", "kind_of_order_is_decided_in_this_method": false}, "notes_on_the_results": {"notes": ["Those differ slightly, which adds to the error of any difference between the runs, and can by itself fail a check.", "Relaxing moves the nearest atoms: 7 F by 0.02 to 0.45 Å outwards. The only distance that shortens by 0.4 Å or more, to under 3.6 Å, is F–F, from 3.10 to 2.65 Å.", "The crystal's gap in r²SCAN+U is 2.07 eV, and the vacancy leaves 2.0 electrons in it, about 0.3 eV above the valence band, and 10.0 empty states in it, about 1.0 eV above the valence band (from 0.3 to 1.7 eV in this cell). Further empty levels lie down to about 0.3 eV under the conduction band, and further filled levels lie up to about 0.2 eV above the valence band.", "If Ca's charge in the crystal is +2, as was assumed, its vacancy leaves two holes. A U can hold them on single atoms, so relaxations were started with them on chosen atoms, and with none chosen. In the lowest, they go partly to 2 Ti at 3.6 Å and 1 Ti at 4.1 Å from the empty site. The moment within those atoms' spheres is 0.1 to 0.4 μB, against 0.7 in the crystal. Every start ended in that state. No start put a lone hole on a single anion. Other placements may be lower.", "A learned potential (PET-OMat) gave DFT its first guess, and found no other low minimum by pushing the atoms around this vacancy. Two further starting structures for DFT had a new bond between two of the vacancy's anions. Those gave no clearly lower form.", "The remaining notes are on the crystal's structure and ground state.", "The magnetic order is undecided, since the lowest states are too close to rank with confidence."]}, "run_times": {"this_property": ["The learned potential PET-OMat, relaxations of a supercell with a vacancy (69 atoms, 1 defect position): 78 s on 16 vCPUs (AMD EPYC).", "r²SCAN+U relaxation in a fixed cell, 9 runs (8 k-points, spin-polarised): from 70 s (70 atoms, 5 steps) to 11 min (69 atoms, 19 steps) on 16 vCPUs, summing to 44 min.", "r²SCAN+U single point, 2 runs (14 atoms, spin-polarised): 24 s (40 k-points) and 41 s (90 k-points) on 4 vCPUs (Intel Xeon).", "r²SCAN+U single point, 2 runs (69 atoms, 18 k-points, spin-polarised): 56 to 65 s each on 16 vCPUs (AMD EPYC).", "r²SCAN+U relaxation in a fixed cell, with its SCF unconverged (69 atoms, 8 k-points, spin-polarised): 17 min on 16 vCPUs (Intel Xeon).", "r²SCAN+U relaxation in a fixed cell (69 atoms, 8 k-points, spin-polarised, 15 steps): 2.3 h on 32 vCPUs (Intel Xeon).", "Together these used 92 vCPU-hours.", "Its runs, timed or not, include those on the perfect crystal, but not any shared ones behind its element's energy."]}}